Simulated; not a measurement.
{"formula": "BaH2", "space_group": "Pnma", "property": "an error bar on a formation energy", "method": {"name": "BEEF-vdW's ensemble, starting from the crystal as relaxed in r²SCAN", "program": "VASP 6.6.1", "settings": {"compare": "elements"}, "run_in": "BEEF-vdW", "as_run": ["Energies in BEEF-vdW, by VASP. Each spread is one standard deviation over its ensemble of functionals, with the structures and densities held.", "The crystal was relaxed again in BEEF-vdW, and its volume grew by 3.0%."], "by_quantity": ["formation energy: BEEF-vdW, with its ensemble's spread"], "in_general": "The crystal, its elements and competing phases are relaxed in BEEF-vdW, which has an ensemble of variants (Wellendorff et al., 2012). All variants are GGAs with the same dispersion, so their spread misses shared errors. Of our 124 nonmagnetic compounds, 65% had a measured enthalpy within one spread. BEEF-vdW's formation enthalpies averaged 0.18 eV per atom too shallow for insulators, 0.12 for carbides, nitrides and borides, and about right for intermetallics. VASP gives the energies, their parts, forces and stresses, and ASE makes the ensemble's members from the parts. Our own scripts step the structures to their minima, take differences between phases, and work out the members' spread and shares."}, "notes": ["Energies in BEEF-vdW, by VASP. Each spread is one standard deviation over its ensemble of functionals, with the structures and densities held.", "It wasn't set against any competing phase."], "values": {"formation_energy_in_BEEF-vdW_in_eV_per_atom": -0.549, "spread_of_the_formation_energy_over_BEEF-vdW's_ensemble_in_eV_per_atom": 0.139}, "structure": {"cell": {"a": 6.806, "b": 4.147, "c": 7.867}, "sites": [["Ba", "4c", 0.2394, 0.25, 0.1136], ["H", "4c", 0.3545, 0.25, 0.4292], ["H", "4c", 0.4712, 0.25, 0.8197]], "relaxed_in": "r²SCAN", "starting_structure": "a measured one from the Crystallography Open Database"}, "notes_on_the_results": {"notes": ["The crystal was relaxed again in BEEF-vdW, and its volume grew by 3.0%.", "Formation energy: −0.549 eV per atom, with a spread of 0.139, from bcc Ba (space group Im-3m) and H₂ molecules."], "on_the_method": {"uncertainty_of_the_calculation": {"formation energy": "0.14 eV per atom"}}}, "run_times": {"this_calculation": ["VASP, BEEF-vdW single point, 2 runs (12 atoms): 29 s (24 k-points, light settings) and 60 s (90 k-points) on 16 vCPUs (AMD EPYC).", "The learned potential PET-OMat, finite-difference Hessian to precondition DFT's relaxation (12 atoms): 8 s on 4 vCPUs (AMD EPYC).", "VASP, BEEF-vdW relaxation (12 atoms, 24 k-points, 3 steps): 87 s on 16 vCPUs (AMD EPYC).", "VASP, BEEF-vdW single point with its error ensemble, 3 runs: from 15 s (1 atom, 12×12×12 k-mesh) to 2.4 min (2 atoms, 1 k-point) on 16 vCPUs (AMD EPYC), summing to 3.5 min.", "Together these used 1.7 vCPU-hours."]}}